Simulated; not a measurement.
{"formula": "Rb2TlMgF5", "space_group": "Immm", "property": "refractive index and optical absorption", "method": {"name": "r²SCAN by independent particles, moved to HSE06's gap, without excitons, local fields, phonons or spin–orbit coupling", "program": "dft", "known_error": "In our tests on 54 crystals with direct gaps over 1.2 eV, it missed the refractive index measured below the gap by 3% on average, while Abbe numbers were about a quarter too high, and absorption near the edge was often only half the measured."}, "notes": ["If p, d or f levels of Tl form a band edge, spin–orbit coupling mixes them, which can shrink the spread between polarisations.", "The onsets share the error of HSE06's gap. In our tests on ten halides of Tl or Pb, HSE06 without spin–orbit coupling missed the measured gap by 0.3 eV on average, either way.", "In our tests on five halides of Tl or Pb, HSE06's gap with the coupling was 0.4 to 1.0 eV narrower than the measured one.", "Coordinates of k are in the reciprocal axes of the conventional cell.", "The remaining notes are on the crystal's structure and ground state.", "Without spin–orbit coupling, the gap in r²SCAN of a halide of Tl or Pb is typically about 10% too narrow.", "With spin–orbit coupling a gap in r²SCAN is usually too narrow, so it needn't be nearer the real one than the gap without."], "caution": "Some of these results are doubtful; see the notes after them.", "values": {"refractive_index_at_long_wavelengths": 1.58, "electronic_permittivity": 2.5, "refractive_index_at_589_nm": 1.6, "refractive_index_at_589_nm_by_polarisation": {"along a": 1.6, "along b": 1.59, "along c": 1.6}, "birefringence_at_long_wavelengths": 0.01, "birefringence_at_589_nm": 0.011, "abbe_number": 46, "onset_of_direct_absorption_at_1_per_μm_eV": 6.12, "onset_above_band_gap_eV": 0.5, "onset_of_direct_absorption_at_10_per_μm_eV": 6.15, "direct_absorption_at_589_nm_per_μm": 0, "efficiency_of_an_ideal_solar_cell_0.5_μm_thick_by_direct_absorption_percent": 0.0}, "structure": {"cell": {"a": 3.998, "b": 6.229, "c": 12.791}, "sites": [["Rb", "4i", 0, 0, 0.2819], ["Tl", "2b", 0, 0.5, 0.5], ["Mg", "2d", 0.5, 0, 0.5], ["F", "2c", 0.5, 0.5, 0], ["F", "8l", 0, 0.2734, 0.1123]], "relaxed_in": "r²SCAN", "starting_structure": "a calculated one from the Alexandria database"}, "ground_state": {"method": "r²SCAN", "program": "dft", "energy_above_hull_meV_per_atom": 52, "magnetic_order": "none"}, "notes_on_the_results": {"notes": ["Every transition is moved up by 0.91 eV, which makes the least direct gap 6.12 eV, as in HSE06. The band gap in HSE06 is 5.62 eV, and without phonons nothing is absorbed between the two.", "The transition across r²SCAN's least direct gap, at a point near k = (0, 0.33, 1), is allowed: its Kane energy 2|p|²/m is 1.24 eV, as a mean over polarisations (0.00 along a, 0.00 along b and 3.7 along c).", "Some polarisation reaches 1 per μm at 6.12 eV, and at 6.40 eV all of them do, a spread of 0.29 eV. By axis, it is first reached at 6.40 eV along a, 6.12 eV along b and 6.12 eV along c.", "Up to 13 eV, the mean ε₂, smoothed by 0.1 eV, has peaks of 2.3 at 7.1 eV, 2.3 at 8.3 eV and 1.6 at 9.8 eV.", "Spin–orbit coupling, which is left out, narrows the least direct gap by 0.25 eV, and may move the onsets by as much."]}, "run_times": {"this_property": ["HSE06 single point with band energies (9 atoms, 45 k-points, bands at 5 k-points): 16 s on 16 vCPUs (Intel Xeon).", "r²SCAN single point with independent-particle optics (9 atoms, 120 k-points, 60-point k-mesh for the optics, 71 bands, k·p interpolation between the k-points): 27 s on 4 vCPUs (Intel Xeon).", "r²SCAN single point with independent-particle optics (9 atoms, 120 k-points, 1 k-point for the optics, 20 empty bands): 12 s on 4 vCPUs (Intel Xeon).", "Together these used 6.9 vCPU-minutes."]}}